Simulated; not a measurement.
{"formula": "Na3Tl3PdO8", "space_group": "R-3m", "property": "orbital make-up of the electronic states", "method": {"name": "r²SCAN, with Löwdin's projections of the states", "program": "our DFT code", "known_error": "In our tests on 61 crystals, our DFT code and VASP agreed within 0.05 eV on a centre and 1 point on a share nine times in ten, but another choice of orbitals often changes a share by 10 to 60% of itself, and typically moves a centre by 0.1 eV, or by 0.3 for an early metal's d and 0.7 for a metal's p."}, "notes": ["Our DFT code projects the states on free atoms' orbitals, made orthogonal by Löwdin's method, and our own script averages over energy, so counts and shares are approximate.", "A shell's centre is the mean energy of the middle 80% of its filled states, over all its element's atoms, and its marks are the means around their 10% and 90% points. Its count includes its share of the bonds, so a formally empty shell has one too.", "What a shell has below the lowest energy that is counted, as in the 2s bands of N, O and F, is left out, so its count can be short.", "Energies are from the valence-band top, and states are counted down to −12 eV, or −17 for Tl 6s. A shell may have gaps between its marks, so its centre is a mean and needn't be a level. Weight in a distant band can pull a mark far out, and the centre too.", "The shares of the highest filled and the lowest empty state are means over any states that are degenerate with them. Those within 0.3 eV can differ, since a flatter band nearby can outweigh that state.", "These states are calculated without spin–orbit coupling, which would split Tl 6p.", "The remaining notes are on the crystal's structure and ground state.", "In our tests on compounds of Rh, Ir, Pd, Pt or Au with oxygen or a halogen, the gap in r²SCAN was typically 30 to 50% narrower than HSE06's, which may itself be too wide."], "caution": "Some of these results are doubtful; see the notes after them.", "values": {"filled_shells": {"Tl 6s": {"electrons_per_atom": 0.8, "centre_eV": -5.15, "lower_mark_eV": -5.9, "upper_mark_eV": -2.8}, "Tl 6p": {"electrons_per_atom": 0.7, "centre_eV": -2.99, "lower_mark_eV": -5.6, "upper_mark_eV": -1.1}, "Pd 4d": {"electrons_per_atom": 7.9, "centre_eV": -3.42, "lower_mark_eV": -5.4, "upper_mark_eV": -0.5}, "O 2p": {"electrons_per_atom": 5.0, "centre_eV": -2.14, "lower_mark_eV": -5.1, "upper_mark_eV": -0.5}}, "shares_within_0.3_eV_of_the_valence_band_top_percent": {"O 2p": 75, "Pd 4d": 18, "Tl 6s": 1, "Tl 6p": 1, "the rest": 5}, "shares_within_0.3_eV_of_the_conduction_band_bottom_percent": {"O 2p": 35, "Tl 6s": 20, "Pd 4d": 4, "Tl 6p": 1, "the rest": 41}, "shares_of_the_highest_filled_state_percent": {"O 2p": 78, "Pd 4d": 16, "Tl 6s": 1, "the rest": 5}, "shares_of_the_lowest_empty_state_percent": {"O 2p": 31, "Tl 6s": 18, "Pd 4d": 5, "the rest": 46}}, "structure": {"cell": {"a": 6.623, "c": 16.331}, "sites": [["Na", "9d", 0.5, 0, 0.5], ["Tl", "9e", 0.5, 0, 0], ["Pd", "3a", 0, 0, 0], ["O", "6c", 0, 0, 0.2576], ["O", "18h", 0.147, 0.853, 0.0677]], "relaxed_in": "r²SCAN", "starting_structure": "a calculated one from the Alexandria database"}, "ground_state": {"method": "r²SCAN", "program": "our DFT code", "energy_above_hull_meV_per_atom": 0, "magnetic_order": "none"}, "notes_on_the_results": {"notes": ["The rest of the states lies in shells that aren't named, such as most elements' outer s, or in no orbital, as between the atoms. At the conduction-band bottom it is so large that the named shells are a poor description. Most metals' empty p shells aren't projected on, so their neighbours' counts and shares take in part of that weight."]}, "run_times": {"this_property": ["Our DFT code, r²SCAN single point with density of states (15 atoms, 5×5×5 k-mesh, 10×10×10 k-mesh for the density of states): 18 s on 16 vCPUs (Intel Xeon)."]}}